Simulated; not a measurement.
{"formula": "RbLiSe", "space_group": "P4/nmm", "property": "refractive index and optical absorption", "method": {"name": "r²SCAN+rVV10 by independent particles, moved to HSE06's gap, without excitons, local fields, phonons or spin–orbit coupling", "program": "dft", "known_error": "In our tests on 54 crystals with direct gaps over 1.2 eV, it missed the refractive index measured below the gap by 3% on average, while Abbe numbers were about a quarter too high, and absorption near the edge was often only half the measured."}, "notes": ["The onsets share the error of HSE06's gap. In our tests on 150 semiconductors to which it gave 1 to 4 eV, HSE06 missed the measured gap by 0.3 eV on average, and was up to about 1 eV too narrow in ionic ones.", "The remaining notes are on the crystal's structure and ground state.", "The gap in r²SCAN+rVV10 is typically 20 to 30% too narrow, by our tests."], "caution": "Some of these results are doubtful; see the notes after them.", "structure": {"origin_choice": 2, "cell": {"a": 4.577, "c": 7.442}, "sites": [["Rb", "2c", 0.25, 0.25, 0.3417], ["Li", "2a", 0.75, 0.25, 0], ["Se", "2c", 0.25, 0.25, 0.8187]], "relaxed_in": "r²SCAN+rVV10", "starting_structure": "a calculated one from the Materials Project"}, "values": {"refractive_index_at_long_wavelengths": 1.99, "electronic_permittivity": 3.95, "refractive_index_at_589_nm": 2.07, "refractive_index_at_589_nm_by_polarisation": {"across c": 2.07, "along c": 2.08}, "birefringence_at_long_wavelengths": 0.006, "birefringence_at_589_nm": 0.008, "abbe_number": 16, "onset_of_direct_absorption_at_1_per_μm_eV": 3.48, "onset_above_band_gap_eV": 0.1, "onset_of_direct_absorption_at_10_per_μm_eV": 4.09, "direct_absorption_at_589_nm_per_μm": 0, "efficiency_of_an_ideal_solar_cell_0.5_μm_thick_by_direct_absorption_percent": 1.3}, "ground_state": {"method": "r²SCAN+rVV10", "program": "dft", "energy_above_hull_meV_per_atom": 0, "magnetic_order": "none"}, "notes_on_the_results": {"notes": ["Every transition is moved up by 0.41 eV, which makes the least direct gap 3.44 eV, as in HSE06. The band gap in HSE06 is 3.38 eV, and without phonons nothing is absorbed between the two.", "The transition across r²SCAN+rVV10's least direct gap, at Γ, is allowed: its Kane energy 2|p|²/m is 4.66 eV, as a mean over polarisations (7.0 across c and 0.00 along c). That is summed over the 2 transitions within about 0.03 eV of the lowest.", "Some polarisation reaches 1 per μm at 3.46 eV, and at 3.71 eV all of them do, a spread of 0.24 eV. By axis, it is first reached at 3.46 eV across c and 3.71 eV along c.", "Up to 10 eV, the mean ε₂, smoothed, has peaks of 5.8 at 5.4 eV and 9.3 at 6.7 eV.", "Spin–orbit coupling, which is left out, narrows the least direct gap by 0.13 eV, and may move the onsets by as much.", "The remaining notes are on the crystal's structure and ground state.", "Learned potentials relaxed some other structures of this formula and put them higher, and DFT didn't calculate them, so one may still be lower."]}, "run_times": {"this_property": ["HSE06 single point with band energies (6 atoms, 75 k-points, bands at 2 k-points): 11 s on 16 vCPUs (AMD EPYC).", "r²SCAN+rVV10 single point with independent-particle optics, 2 runs (6 atoms, 100 k-points): 9 s (1 k-point for the optics, 13 empty bands) and 41 s (29 empty bands) on 4 vCPUs (AMD EPYC).", "Together these used 6.3 vCPU-minutes."]}}